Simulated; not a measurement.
{"subject": "Diffusion of one Si adatom on Rh(110)", "series": ["Adatoms on Rh(110), in which the adatom changes", "Si adatoms on metals' fcc (110) faces, in which the substrate's metal changes"], "substrate": "The cell has Rh₈₄ and one adatom, in 10.69 × 11.34 Å at 90°, and is 23.5 Å high. It was cut from the fcc crystal (a = 3.780 Å in PBEsol), with close-packed rows along x, and its lowest 36 atoms are held. The clean slab was relaxed in each semilocal method, also from one random shake, which found nothing lower by over 0.02 eV. No other reconstruction was tried, whatever the real face does.", "method": {"PBEsol": "Plane-wave PAW in the DFT code, with a cutoff of 420 eV (the middle of a smooth one), 3 × 3 k-points centred on Γ, Gaussian smearing of 0.15 eV extrapolated to zero, and a dipole correction. Sites and saddles were run without spin, unless a test of each found a lower magnetic state. Each site and saddle is converged to 0.03 eV/Å on DFT's own forces, and each saddle's DFT curvature along its path is negative or nearly zero, unless a doubt says otherwise. Forces had an SCF tolerance of 1e-6 eV an atom, which is looser than the default. Each energy had the default, and the program's search for lower electronic states. In a magnetic slab that search keeps the order of the slab's moments.", "r²SCAN+rVV10": "Converged in the same way at its own lattice constant (+0.2%), with a cutoff of 450 eV. Its points began at PBEsol's, and it had no search of its own for other sites or paths.", "RPBE": "Converged in the same way at its own lattice constant (+1.9%), with a cutoff of 420 eV. Its points began at PBEsol's, and it had no search of its own for other sites or paths.", "search": "The learned potential PET-MAD-S v1.6.0, corrected to this case's 21 PBEsol points, proposed the structures. From 7 unlike places it found 2 sites and traced 4 paths between sites, and 2 exchanges with one surface atom, of which DFT followed the lowest if it came within about 0.6 eV of the hops. Every energy here is DFT's, but which sites a saddle joins, and the stability of each point in other directions, rest on that corrected potential.", "left_out": "The energies have no zero-point or thermal part, and no spin–orbit coupling. The cell is neutral, and the surface has no defects but those named."}, "known_errors": ["Against 87 measured barriers on flat faces, mostly of metals, r²SCAN+rVV10's median error is 26% (0.08 eV), more often too high than too low, which misses our mark of 20%. Between cases that share an adatom or a substrate and differ by over 0.1 eV, it has the right order in 169 of 186 pairs, with a mean error of 47% of the mean difference. The measurements have errors too, and those of different laboratories sometimes differ severalfold. On the 67 that all three have, the median errors are 25% in r²SCAN+rVV10, 26% in PBEsol and 19% in RPBE.", "Against 26 measured adsorption energies of metal atoms, nearly all on metals, r²SCAN+rVV10's median error is 26% (0.53 eV; always guessing the measured median gives 15%), and it binds too strongly in 21. That misses our mark of 10%.", "A harder search from other starts, begun on another potential, was made for 24 random cases of this sort. It changed none of 31 barriers by over 0.03 eV, and 2 more had a value in only one of the searches. Rearranged structures are only met by chance, and it met one over 0.1 eV below the usual search's lowest in 1 of those cases. In one its lowest site was 1.6 eV (20%) higher.", "In 15 random cases on flat metals, two more layers with a finer k-mesh and more vacuum changed barriers by a mean of 0.01 eV (2% of their mean size) and at most 0.03 eV, and adsorption energies by a mean of 0.04 eV (1% or less of their mean size) and at most 0.14 eV. In 1 case the larger cell gave no barrier. In one more the two cells' lowest sites were unlike structures, 2.8 eV apart.", "In 11 random cases on flat metals, a wider cell changed barriers by a mean of 0.01 eV (3% of their mean size) and at most 0.07 eV, and adsorption energies by a mean of 0.04 eV (1% of their mean size) and at most 0.11 eV. In one more the two cells' lowest sites were unlike structures, 1.1 eV apart."], "meanings": "An adsorption energy is from the clean slab and the free atom, and is negative where the atom binds. A barrier for hopping is the highest saddle on the lowest route that was found from the adatom's lowest site to a copy of it, less that site's energy. A structure counts as rearranged, and not as a site, if an atom of the slab has left its place, or if the adatom lies over 2 Å below where it would touch the slab from above (by covalent radii). In an exchange the adatom takes a surface atom's place, and that atom becomes the adatom. Its barrier also counts from the lowest site.", "doubts": ["Some of these results are doubtful; see the notes after them."], "energies_eV": {"barrier for hopping, in the easiest direction": {"PBEsol": 0.267, "r²SCAN+rVV10": 0.204}, "barrier for hopping, in any other direction": {"PBEsol": 1.497, "r²SCAN+rVV10": 1.404, "RPBE": 1.272}, "barrier for exchange with a surface atom": {"PBEsol": 0.675, "r²SCAN+rVV10": 0.458, "RPBE": 0.504}, "adsorption energy": {"PBEsol": -7.071, "r²SCAN+rVV10": -6.758, "RPBE": -6.02}}, "agreement_between_methods": ["The barrier for hopping spans 0.063 eV among these 3 methods, or 28% of their mean size.", "The adsorption energy spans 1.051 eV among these 3 methods, or 16% of their mean size.", "Of the easiest hop and exchange, the easiest hop is lower in PBEsol, r²SCAN+rVV10 and RPBE.", "They agree on the sign of each energy that more than one of them gives."], "rates_per_second": {"about": "At 25, 100, 250 and 400 °C, for crossing one copy of that saddle from the site that its barrier counts from, by transition-state theory with no tunnelling or recrossing. Every method takes PBEsol's prefactors, which treat the adatom alone, on a held slab, as a quantum harmonic oscillator. The prefactors haven't been checked against measurements, and an error of 0.1 eV in a barrier changes a rate 49-fold at 25 °C and 5.6-fold at 400 °C.", "hopping, in the easiest direction": {"prefactor": "2.8e12, 2.9e12, 2.9e12, 3.0e12 (from vibrations of 4.4, 7.5 and 9.8 THz at the site, and 8.4 and 12.7 THz across the saddle)", "PBEsol": "8.7e7, 7.1e8, 7.9e9, 3.0e10", "r²SCAN+rVV10": "1.0e9, 5.1e9, 3.2e10, 8.8e10", "RPBE": "7.7e8, 4.1e9, 2.7e10, 7.8e10", "fastest_over_slowest": "12, 7.1, 4, 3"}, "hopping, in any other direction": {"prefactor": "3.5e12, 3.5e12, 3.6e12, 3.6e12 (from vibrations of 4.4, 7.5 and 9.8 THz at the site, and 8.2 and 11.0 THz across the saddle)", "PBEsol": "1.7e-13, 2.1e-8, 1.3e-2, 2.2e1", "r²SCAN+rVV10": "6.5e-12, 3.9e-7, 1.1e-1, 1.1e2", "RPBE": "1.1e-9, 2.3e-5, 2.0e0, 1.1e3", "fastest_over_slowest": "6.4e3, 1.1e3, 1.5e2, 48"}, "exchange with a surface atom": {"prefactor": "2.8e12, 2.9e12, 2.9e12, 3.0e12 (assumed to be that for hopping in the easiest direction, so these rates may be tenfold off or more)", "PBEsol": "1.1e1, 2.2e3, 9.2e5, 2.6e7", "r²SCAN+rVV10": "5.1e4, 1.9e6, 1.1e8, 1.1e9", "RPBE": "8.5e3, 4.5e5, 4.1e7, 5.0e8", "fastest_over_slowest": "4.7e3, 8.5e2, 1.2e2, 42"}}, "routes_in_PBEsol": {"barrier for hopping, in the easiest direction": "The route runs along the close-packed rows. On the corrected potential the route has 2 moves, of 1.3 and 1.4 Å, and advances by (-2.7, 0.0) Å.", "barrier for hopping, in any other direction": "The route runs across the close-packed rows. On the corrected potential the route has 1 move, of 3.8 Å, and advances by (0.0, -3.8) Å.", "barrier for exchange with a surface atom": "On the corrected potential the Rh atom that is pushed out ends 4.0 Å from where the adatom was, across the close-packed rows."}, "sites_and_saddles_in_PBEsol": {"lowest site": {"place": "a hollow of the trough", "nearest_neighbours_A": "1 Rh at 2.32, 3 Rh at 2.46, 1 Rh at 2.47", "height_over_the_clean_slab's_outermost_atom_A": 1.0, "most_displaced_atom_of_the_slab": "Rh, by 0.12 Å", "adatom's_Bader_charge_e": 0.62, "adatom's_Hirshfeld_moment_muB": 0.0, "change_in_the_work_function_eV": 0.08, "atoms_around_the_adatom_A": "Si 0.00 0.00 0.00; Rh 0.00 0.00 -2.32; Rh 1.34 1.85 -0.93; Rh 1.34 -1.85 -0.93; Rh -1.34 -1.85 -0.93; Rh -1.34 1.85 -0.93; Rh 2.70 0.00 -2.20; Rh -2.70 0.00 -2.20"}, "saddle of the hop in the easiest direction": {"energy_over_the_lowest_site_eV": 0.267, "place": "a long bridge, in the trough", "nearest_neighbours_A": "2 Rh at 2.23, 1 Rh at 2.40, 1 Rh at 2.54", "height_over_the_clean_slab's_outermost_atom_A": 0.88, "most_displaced_atom_of_the_slab": "Rh, by 0.20 Å", "adatom's_Bader_charge_e": 0.93, "adatom's_Hirshfeld_moment_muB": 0.0, "change_in_the_work_function_eV": 0.04, "adatom's_rough_share_of_the_motion_along_the_path": 0.92, "atoms_around_the_adatom_A": "Si 0.00 0.00 0.00; Rh -0.18 2.07 -0.80; Rh -0.18 -2.07 -0.80; Rh 1.20 0.00 -2.08; Rh -1.51 0.00 -2.03; Rh 2.53 1.92 -0.86; Rh 2.53 -1.92 -0.86; Rh -2.87 1.93 -0.86; Rh -2.87 -1.93 -0.86; Rh -0.17 -1.90 -3.45; Rh -0.17 1.90 -3.45"}, "saddle of the hop in another direction": {"energy_over_the_lowest_site_eV": 1.497, "place": "a short bridge, on a row", "nearest_neighbours_A": "2 Rh at 2.22", "height_over_the_clean_slab's_outermost_atom_A": 1.74, "most_displaced_atom_of_the_slab": "Rh, by 0.12 Å", "adatom's_Bader_charge_e": 0.86, "adatom's_Hirshfeld_moment_muB": 0.0, "change_in_the_work_function_eV": 0.0, "adatom's_rough_share_of_the_motion_along_the_path": 1.0, "atoms_around_the_adatom_A": "Si 0.00 0.00 0.00; Rh 1.44 0.00 -1.68; Rh -1.44 0.00 -1.68; Rh 0.00 1.89 -2.93; Rh 0.00 -1.89 -2.93; Rh -1.33 3.78 -1.73; Rh 1.33 3.78 -1.73; Rh -1.33 -3.78 -1.73; Rh 1.33 -3.78 -1.73; Rh -4.03 0.00 -1.74; Rh 4.03 0.00 -1.74; Rh -2.68 1.91 -2.94; Rh 2.68 1.91 -2.94; Rh -2.68 -1.91 -2.94; Rh 2.68 -1.91 -2.94"}, "saddle of the exchange": {"energy_over_the_lowest_site_eV": 0.675, "nearest_neighbours_A": "1 Rh at 2.22, 1 Rh at 2.31, 1 Rh at 2.32", "height_over_the_clean_slab's_outermost_atom_A": 0.35, "most_displaced_atom_of_the_slab": "Rh, by 1.48 Å, with its neighbours 1 Si at 2.22, 1 Rh at 2.56, 1 Rh at 2.58, 1 Rh at 2.70, 1 Rh at 2.94 Å", "adatom's_Bader_charge_e": 1.02, "adatom's_Hirshfeld_moment_muB": 0.0, "change_in_the_work_function_eV": -0.01, "adatom's_rough_share_of_the_motion_along_the_path": 0.64, "atoms_around_the_adatom_A": "Si 0.00 0.00 0.00; Rh -0.04 -2.16 0.49; Rh 1.37 0.94 -1.61; Rh -1.39 0.94 -1.60; Rh 2.58 -0.97 -0.31; Rh -0.01 2.77 -0.32; Rh -2.60 -0.98 -0.31; Rh -0.01 -0.95 -2.92; Rh 1.32 -2.84 -1.59; Rh -1.35 -2.84 -1.60; Rh 2.68 2.83 -0.35; Rh -2.70 2.83 -0.35; Rh 2.66 -0.95 -2.92; Rh -0.01 2.84 -2.92; Rh -2.68 -0.95 -2.92"}, "end of the exchange": {"nearest_neighbours_A": "1 Rh at 2.26, 1 Rh at 2.41, 1 Rh at 2.47, 1 Rh at 2.49, 1 Rh at 2.51, 1 Rh at 2.53", "height_over_the_clean_slab's_outermost_atom_A": -0.11, "most_displaced_atom_of_the_slab": "Rh, by 2.06 Å, with its neighbours 1 Si at 2.26, 1 Rh at 2.49, 1 Rh at 2.56, 1 Rh at 2.64 Å", "place": "in the place of the atom that it pushed out", "adatom's_Bader_charge_e": 0.96, "adatom's_Hirshfeld_moment_muB": 0.0, "change_in_the_work_function_eV": -0.07, "atoms_around_the_adatom_A": "Si 0.00 0.00 0.00; Rh -1.03 -1.61 1.22; Rh 1.18 1.80 -1.08; Rh -0.18 -0.10 -2.46; Rh -1.49 1.73 -1.01; Rh 1.15 -1.96 -1.06; Rh 2.52 -0.08 0.14; Rh -1.53 -2.01 -1.19; Rh -2.88 -0.18 0.17; Rh 2.51 -0.09 -2.45; Rh -0.17 3.71 0.12; Rh -2.85 -0.09 -2.46; Rh -0.20 -3.87 0.13"}}, "clean_surface": {"work_function_eV": {"PBEsol": 4.78, "r²SCAN+rVV10": 4.71, "RPBE": 4.5}, "top_layer's_d_band_centre_from_the_Fermi_level_eV": {"PBEsol": {"Rh": -1.75}}, "largest_Hirshfeld_moment_of_an_atom_muB": {"PBEsol": 0.0, "r²SCAN+rVV10": 0.97, "RPBE": 0.0}}, "free_atom": {"moment_muB": {"PBEsol": 2.0, "r²SCAN+rVV10": 2.0, "RPBE": 2.0}}, "notes_on_the_results": {"doubts": ["The clean slab is magnetic in r²SCAN+rVV10 (up to 0.97 μB on an atom), but not in PBEsol and RPBE. That magnetism may be an error of the functional, which its values then carry."]}, "run_times": ["r²SCAN+rVV10 relaxation of a bulk metal in the DFT code (1 atoms): 9 s on 8 vCPUs (AMD EPYC).", "r²SCAN+rVV10 relaxation of a clean slab (84 atoms): 2,043 s on 16 vCPUs (AMD EPYC).", "PBEsol relaxation of a bulk metal in the DFT code (1 atoms): 8 s on 8 vCPUs (AMD EPYC).", "PBEsol relaxation of a clean slab, 2 runs (84 atoms): 88 to 456 s each on 16 vCPUs (AMD EPYC).", "search for sites and paths on the learned potential PET-MAD-S v1.6.0 (85 atoms): 257 s on 8 vCPUs (Intel Xeon).", "PBEsol single points that steer the search in the DFT code, 2 runs (85 atoms): 14 to 32 s each on one H100.", "search for sites and paths on the learned potential PET-MAD-S v1.6.0, corrected to the DFT points so far, 3 runs (85 atoms): 201 to 455 s each on 8 vCPUs (AMD EPYC, Intel Xeon).", "PBEsol points that settle a minimum, and its search for lower states, in the DFT code, 3 runs (85 atoms): 39 to 48 s each on one H100.", "PBEsol points that settle a saddle, and its search for lower states, in the DFT code, 3 runs (85 atoms): 38 to 42 s each on one H100.", "PBEsol single point of a clean slab, with the search for lower states, in the DFT code (84 atoms): 378 s on 16 vCPUs (AMD EPYC).", "PBEsol states of a free atom in the DFT code (1 atoms): 39 s on 8 vCPUs (AMD EPYC).", "PBEsol single points for the adatom's vibrations in the DFT code, 3 runs (85 atoms): 20 to 30 s each on one H100.", "r²SCAN+rVV10 single point of a clean slab, with the search for lower states, in the DFT code (84 atoms): 506 s on 16 vCPUs (AMD EPYC).", "r²SCAN+rVV10 states of a free atom in the DFT code (1 atoms): 172 s on 8 vCPUs (AMD EPYC).", "r²SCAN+rVV10 points that settle a minimum, and its search for lower states, in the DFT code, 2 runs (85 atoms): 48 to 55 s each on one H100.", "r²SCAN+rVV10 points that settle a saddle, and its search for lower states, in the DFT code, 3 runs (85 atoms): 57 to 80 s each on one H100.", "RPBE relaxation of a bulk metal in the DFT code (1 atoms): 8 s on 8 vCPUs (AMD EPYC).", "RPBE relaxation of a clean slab, 2 runs (84 atoms): 84 to 387 s each on 16 vCPUs (AMD EPYC).", "RPBE single point of a clean slab, with the search for lower states, in the DFT code (84 atoms): 395 s on 16 vCPUs (AMD EPYC).", "RPBE states of a free atom in the DFT code (1 atoms): 31 s on 8 vCPUs (AMD EPYC).", "RPBE points that settle a minimum, and its search for lower states, in the DFT code, 2 runs (85 atoms): 44 to 57 s each on one H100.", "RPBE points that settle a saddle, and its search for lower states, in the DFT code, 3 runs (85 atoms): 38 to 47 s each on one H100."]}